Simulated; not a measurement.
{"formula": "LaAuSnTe3", "space_group": "P2_1/m", "property": "Bader charges", "method": {"name": "r²SCAN+rVV10, with Bader's analysis of the density", "program": "our DFT code", "known_error": "In our tests on over 100 crystals, our DFT code's and VASP's mean charges of an element differed by 0.01 e in the median, and by about 0.3 e at most, in perchlorates, where our DFT code's match a calculation with all the electrons."}, "notes": ["Sites are numbered by element in the order of the structure's list, and are given only where an element's atoms differ by 0.05 e or more.", "A Bader charge is not an oxidation state: in a salt it's usually smaller, and in an alloy it also counts how the atoms share the space.", "Our own script averages the atoms' charges, and gives any maximum of the density on a bond between two like atoms of a non-metal or metalloid to those atoms.", "The values leave out spin–orbit coupling.", "The remaining notes are on the crystal's structure and ground state.", "Without spin–orbit coupling, a narrow gap in r²SCAN+rVV10 of a compound of Sb, Te, Hg or Tl can be too wide as well as too narrow."], "structure": {"cell": {"a": 8.996, "b": 4.339, "c": 9.741, "beta": 100.43}, "sites": [["La", "2e", 0.1671, 0.25, 0.2524], ["Au", "2e", 0.0772, 0.25, 0.5771], ["Sn", "2e", 0.6574, 0.25, 0.1518], ["Te", "2e", 0.0938, 0.25, 0.87], ["Te", "2e", 0.5923, 0.25, 0.8351], ["Te", "2e", 0.7438, 0.25, 0.491]], "relaxed_in": "r²SCAN+rVV10", "starting_structure": "a calculated one from the Alexandria database"}, "values": {"mean_charges_e": {"La": 1.69, "Au": -0.32, "Sn": 0.78, "Te": -0.72}, "charges_of_unlike_sites_e": {"Te1": -0.81, "Te2": -0.91, "Te3": -0.44}, "mean_basin_volumes_Å3": {"La": 23.5, "Au": 23.1, "Sn": 24.4, "Te": 38.7}}, "ground_state": {"method": "r²SCAN+rVV10", "program": "our DFT code", "energy_above_hull_meV_per_atom": 86, "magnetic_order": "none"}, "run_times": {"this_property": ["Our DFT code, r²SCAN+rVV10 single point with Bader charges (12 atoms, 100 k-points): 20 s on 16 vCPUs (AMD EPYC)."]}}